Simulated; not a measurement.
{"formula": "CsCu(SO4)2", "space_group": "C2/m", "property": "relaxed structure and formation energy", "method": {"name": "r²SCAN", "program": "dft", "known_error": "On oxides and halides in our tests, it missed measured formation enthalpies by 0.07 eV per atom and volumes by 1% on average. Its competing phases and elements may have used any of our builds. Put on one zero, their energies agreed within 0.13 meV per atom in nine of ten, but about one magnetic run in fifty ended in another state."}, "notes": ["DFT took every step of the relaxation. No distortion of lower symmetry was looked for, except any that an order of spins or orbitals brings, so the crystal may be unstable against one.", "The hull is built from a list of measured and predicted phases of these elements, in the same method. Most of those were relaxed by a learned potential and then loosely by DFT, which in a few left the potential's cell as it was.", "In our tests the cohesive energies of 22 transition metals missed by 0.4 eV per atom on average, and a compound carries its elements' errors in proportion.", "A label such as O1 counts that element's sites, in the structure's order.", "The formation energy is relative to bcc Cs, fcc Cu, orthorhombic S₈ and O₂ molecules.", "Its gap is called direct or indirect in the zone of the magnetic cell, which is twice as large as the crystal's primitive cell and folds its bands.", "r²SCAN can choose the wrong magnetic order, or give one to a crystal that really has none."], "caution": "Some of these results are doubtful; see the notes after them.", "structure": {"cell": {"a": 7.993, "b": 5.19, "c": 8.638, "beta": 97.65}, "sites": [["Cs", "2a", 0, 0, 0], ["Cu", "2c", 0, 0, 0.5], ["S", "4i", 0.3809, 0, 0.675], ["O", "4i", 0.2466, 0, 0.5403], ["O", "4i", 0.3213, 0, 0.8268], ["O", "8j", 0.0107, 0.2666, 0.3349]], "relaxed_in": "r²SCAN", "before_relaxation": {"source": "a calculated one, made by putting other elements into a structure from the Materials Project or the Crystallography Open Database and relaxing it with the learned potential PET-OMat", "space_group": "C2/m", "cell": {"a": 8.307, "b": 5.226, "c": 8.771, "beta": 95.67}, "sites": [["Cs", "2a", 0, 0, 0], ["Cu", "2c", 0, 0, 0.5], ["S", "4i", 0.3717, 0, 0.6773], ["O", "4i", 0.2425, 0, 0.5486], ["O", "4i", 0.3147, 0, 0.8304], ["O", "8j", 0.0232, 0.2664, 0.3341]]}}, "values": {"formation_energy_eV_per_atom": -1.425, "energy_above_hull_meV_per_atom": 15, "cohesive_energy_eV_per_atom": 4.19, "band_gap_eV": 0.76, "gap_is_direct": false, "least_direct_gap_eV": 0.8, "density_g_per_cm3": 3.63, "volume_Å3_per_atom": 14.8, "magnetic_order": "antiferromagnetic", "kind_of_order_is_decided_in_this_method": true, "net_moment_μB_per_formula_unit": 0.0, "dimensions_of_bonding": 3, "is_polar": false, "nearest_neighbours_Å": {"S–O": 1.45, "Cu–O": 1.96, "Cs–O": 3.14}, "neighbours": {"Cs": "10 O (2 at 3.14, 4 at 3.20 and 4 at 3.23 Å)", "Cu": "6 O (2 at 1.96 and 4 at 2.00 Å) [CuO₆ octahedron]", "S": "4 O (1 at 1.45, 1 at 1.47 and 2 at 1.50 Å)", "O1": "1 S at 1.47 Å and 1 Cu at 1.96 Å (S–O–Cu 139°)", "O2": "1 S at 1.45 Å and 3 Cs (1 at 3.14 and 2 at 3.23 Å)", "O3": "1 S at 1.50 Å, 1 Cu at 2.00 Å (S–O–Cu 133°) and 1 Cs at 3.20 Å"}, "lowest_mixture_of_other_formulas": [{"formula": "CuSO4", "space_group": "Pnma", "share_of_atoms": 0.5, "formation_energy_eV_per_atom": -1.219, "structure_is_from": "the Materials Project"}, {"formula": "Cs2S2O7", "space_group": "P-1", "share_of_atoms": 0.458, "formation_energy_eV_per_atom": -1.809, "structure_is_by_analogy": true}, {"formula": "O2", "space_group": "C2/m", "share_of_atoms": 0.042, "formation_energy_eV_per_atom": -0.028, "structure_is_from": "the Materials Project"}], "energy_above_that_mixture_meV_per_atom": 15}, "notes_on_the_results": {"notes": ["Through its 6 O, Cu shares corners with 6 S. Through its 4 O, S shares corners with 3 Cu. That count leaves out Cs.", "Started from a learned potential's guess instead, DFT relaxes the crystal into another form, which isn't clearly lower.", "Another structure of this formula, one from OQMD in space group P-1, lies 15 meV per atom above the crystal.", "Without a U, the gap in r²SCAN of a compound with moments on an open d shell can be several times too narrow."]}, "run_times": {"relaxation_and_ground_state": ["The learned potential PET-MAD, first guess at the structure, which DFT may not use (12 atoms): 17 s on 4 vCPUs (Intel Xeon).", "r²SCAN single point, 8 runs (12 atoms): from 14 s (50 k-points, spin-polarised) to 28 s (243 k-points) on 4 vCPUs (Intel Xeon), summing to 2.8 min.", "r²SCAN single point, 9 runs (spin-polarised): from 11 s (24 atoms, 60 k-points, light settings) to 41 s (24 atoms, 128 k-points) on 16 vCPUs (Intel Xeon), summing to 2.6 min.", "r²SCAN relaxation, 4 runs: from 7 s (12 atoms, 108 k-points, spin-polarised, 3 steps) to 19 s (24 atoms, 54 k-points, spin-polarised, 5 steps) on 16 vCPUs (Intel Xeon), summing to 57 s.", "r²SCAN single point with band energies, 2 runs (24 atoms, 128 k-points, spin-polarised): 47 s (bands at 30 k-points) and 71 s (bands at 214 k-points) on 16 vCPUs (Intel Xeon).", "Together these used 1.7 vCPU-hours."]}}